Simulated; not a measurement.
{"formula": "Zn3GeF8", "space_group": "Cm", "property": "large polarons", "method": {"name": "r²SCAN, by Fröhlich's model and Feynman's solution of it, from the band masses, the Born charges and the vibrations at Γ", "program": "dft", "known_error": "In our tests on six simple semiconductors and halides, the electrons' coupling lay within 20% of the value that follows from measurements in five (listed by Devreese, arXiv:cond-mat/0004497) and was half of it in CuCl (whose measured phonon we took from memory), and holes, edges of d or f bands and compounds of Pb, Bi or Po weren't tested."}, "notes": ["The remaining notes are on the crystal's structure and ground state.", "The gap of a halide in r²SCAN is typically 25 to 35% too narrow, by our tests."], "caution": "Some of these results are doubtful; see the notes after them.", "values": {"electron_frohlich_coupling": null, "electron_polaron_binding_meV": null, "electron_polaron_mass_m_e": null, "hole_frohlich_coupling": null, "hole_polaron_binding_meV": null, "hole_polaron_mass_m_e": null, "mean_longitudinal_polar_phonon_meV": null}, "structure": {"cell": {"a": 11.859, "b": 4.043, "c": 8.553, "beta": 116.78}, "sites": [["Zn", "2a", 0, 0, 0], ["Zn", "2a", 0.0907, 0, 0.4676], ["Zn", "2a", 0.2743, 0, 0.9261], ["Ge", "2a", 0.3608, 0, 0.4214], ["F", "2a", 0.0947, 0, 0.87], ["F", "2a", 0.1039, 0, 0.2546], ["F", "2a", 0.2372, 0, 0.6773], ["F", "2a", 0.3198, 0, 0.1887], ["F", "2a", 0.4666, 0, 0.9897], ["F", "2a", 0.5437, 0, 0.4758], ["F", "2a", 0.8172, 0, 0.9472], ["F", "2a", 0.9073, 0, 0.4063]], "relaxed_in": "r²SCAN", "starting_structure": "a calculated one from the Alexandria database"}, "ground_state": {"method": "r²SCAN", "program": "dft", "energy_above_hull_meV_per_atom": 109, "magnetic_order": "none"}, "notes_on_the_results": {"notes": ["A vibration at Γ is imaginary, at 30i cm⁻¹, so the crystal would distort. That vibration's kinetic energy is 70% Ge and 26% F. The model can't be solved with that vibration. ε∞, which doesn't depend on the vibrations, is 2.30."]}, "run_times": {"this_property": ["r²SCAN DFPT Γ-point phonons, permittivity and Born charges with their ground state (12 atoms, 54 k-points, further k-points of its own for the field's response): 43 s on 16 vCPUs (Intel Xeon).", "r²SCAN single point with band energies, 2 runs (12 atoms, 54 k-points): 15 s (bands at 105 k-points) and 20 s (bands at 189 k-points) on 16 vCPUs (Intel Xeon).", "r²SCAN single point with band energies, 5 runs (12 atoms, 54 k-points): from 13 s (bands at 5 k-points) to 16 s (bands at 15 k-points) on 4 vCPUs (Intel Xeon), summing to 70 s.", "Together these used 25 vCPU-minutes."]}}